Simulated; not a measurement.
{"material": "amorphous Sc₁O₀.₉₁N₀.₃₉ on SiGe", "family": "amorphous insulators on silicon, germanium and other cubic channels", "design": {"channel": "SiGe", "host": "Sc", "guest": null, "share": 0.4, "nitrogen": 0.3}, "what": "one periodic stack of amorphous Sc₁O₀.₉₁N₀.₃₉ and SiGe(001), with two interfaces", "formula": "Sc56Ge44N26O61Si44", "method": "A stack is periodic, with two abrupt interfaces on SiGe(001), and has no native oxide, interlayer, hydrogen or fixed charge. The insulator has just enough extra anions to take the electrons of the faces' cut bonds. The channel is an unstrained, ordered cell of eight atoms, and not a random alloy. The insulator was melted and quenched between the faces by the learned potential PET-MAD, with every mass set to 25 u, under restraints that keep the channel whole, its back bonds free of anions, the anions apart and the film unpolarised. Then r²SCAN relaxed it for up to about eight steps at one k-point, with the channel's inner planes held, and lined up the two sides by the potentials at their atoms. The insulator's edges are medians over 6 cells of the glass alone, which PET-MAD quenched and r²SCAN relaxed. They are from PBE0 with 1/ε∞ of exact exchange, in one snapshot of PET-MAD's zero-point and 300 K vibrations. The channel's edges are HSE06's at r²SCAN's lattice, with the valence edge raised as spin–orbit coupling raises r²SCAN's. The code is our DFT code, but for the channel's lattice and spin–orbit shift and the glass's ε∞, which are VASP's.", "check_against_measurements": {"summary": "This method failed its check, against internal photoemission from one group on 12 channels and photoemission from seven groups on silicon. Between channels, a change in the insulator's conduction edge over the channel's valence edge was 0.68 eV off (root mean square), where 0.5 was allowed and predicting no change gives 0.70. A change of insulator was 0.69 eV off for electrons, against 0.64, and 0.87 for holes, against 0.92. Without silica, both were about twice as far off as predicting no change. Against internal photoemission, the conduction edges of insulators other than silica lay 0.5 eV too low on silicon, on average, and 0.5 eV too high on germanium. Barriers for holes were 0.7 eV too high on average, and Al₂O₃'s and HfO₂'s on silicon 0.9 to 2.3 eV too high. Nine of the alloy channels weren't compared, SiGe among them. The channel's gap, which the barrier for electrons subtracts, is unchecked, as are the density, the permittivity and the bonds.", "properties": {}}, "caveats": ["The potential feels no long-range field, and it sets where the ions near the interface end up, and so the interface's dipole. Melting eight pairs again in r²SCAN moved their mean barriers by up to 0.7 eV, and the standard errors leave that out.", "A stack has a gap if r²SCAN gives it over 0.3 eV at its one k-point. The others are averaged in, and the mean is unsound if they are the majority.", "By our own rule, a cell is partly crystallised if its cations' strongest Bragg peak is over half a perfect crystal's. Glassy ones have 0.15 to 0.4 of it, and some lie between.", "The hybrid's gaps of these glasses can miss those of real films by about 2 eV either way. Silica's is 9.9 eV against a measured 8.9 (Afanas'ev and Stesmans, 2000)."], "this_stack": {"electron_barrier_ev": 1.721, "hole_barrier_ev": 1.367, "r2scan_gap_at_one_k_point_ev": 0.184}, "mean_of_all_stacks": {"electron_barrier_ev": 1.662, "hole_barrier_ev": 1.426, "percent_with_a_gap": 50.0}, "partly_crystallised": false, "strongest_bragg_peak_of_the_cations": 0.248, "mean_atom_of_the_channel_faces": {"bonds_to_insulator_anions": 1.75, "bonds_to_insulator_cations": 0.062, "bonds_along_the_face": 0.125, "share_with_under_four_bonds": 0.125}, "largest_force_left_ev_angstrom": 0.769, "quench_ps": 13.8, "structure_from_learned_potential": {"lattice_angstrom": [[11.106, 0.0, 0.0], [0.0, 11.106, 0.0], [0.0, 0.0, 31.323]], "sites_fractional": [["Si", 0.0389, 0.0127, 0.4463], ["Ge", 0.2356, 0.2316, 0.4408], ["Si", 0.9884, 0.5017, 0.4492], ["Ge", 0.2693, 0.7699, 0.4476], ["Si", 0.4771, 0.9744, 0.4432], ["Ge", 0.7935, 0.2931, 0.4463], ["Si", 0.5382, 0.5101, 0.4506], ["Ge", 0.7219, 0.7411, 0.4448], ["Si", 0.1167, 0.3822, 0.4018], ["Ge", 0.3805, 0.1201, 0.3978], ["Si", 0.1353, 0.8774, 0.3985], ["Ge", 0.3842, 0.6192, 0.4056], ["Si", 0.6339, 0.3796, 0.4006], ["Ge", 0.8883, 0.1245, 0.4035], ["Si", 0.6114, 0.8717, 0.397], ["Ge", 0.8798, 0.631, 0.4017], ["Si", 0.0044, 0.2514, 0.3561], ["Ge", 0.25, 0.0032, 0.3528], ["Si", 0.0055, 0.7534, 0.3563], ["Ge", 0.2498, 0.5019, 0.3579], ["Si", 0.5077, 0.2519, 0.3565], ["Ge", 0.7482, 0.0025, 0.3572], ["Si", 0.4977, 0.7423, 0.3547], ["Ge", 0.7516, 0.5066, 0.3551], ["Si", 0.1223, 0.125, 0.3103], ["Ge", 0.3778, 0.375, 0.3103], ["Si", 0.1223, 0.625, 0.3103], ["Ge", 0.3778, 0.875, 0.3103], ["Si", 0.6223, 0.125, 0.3103], ["Ge", 0.8778, 0.375, 0.3103], ["Si", 0.6223, 0.625, 0.3103], ["Ge", 0.8778, 0.875, 0.3103], ["Si", 0.0027, 0.0, 0.2659], ["Ge", 0.2472, 0.25, 0.2659], ["Si", 0.0027, 0.5, 0.2659], ["Ge", 0.2472, 0.75, 0.2659], ["Si", 0.5027, 0.0, 0.2659], ["Ge", 0.7472, 0.25, 0.2659], ["Si", 0.5027, 0.5, 0.2659], ["Ge", 0.7472, 0.75, 0.2659], ["Si", 0.1223, 0.375, 0.2216], ["Ge", 0.3778, 0.125, 0.2216], ["Si", 0.1223, 0.875, 0.2216], ["Ge", 0.3778, 0.625, 0.2216], ["Si", 0.6223, 0.375, 0.2216], ["Ge", 0.8778, 0.125, 0.2216], ["Si", 0.6223, 0.875, 0.2216], ["Ge", 0.8778, 0.625, 0.2216], ["Si", 0.0027, 0.25, 0.1773], ["Ge", 0.2472, 0.0, 0.1773], ["Si", 0.0027, 0.75, 0.1773], ["Ge", 0.2472, 0.5, 0.1773], ["Si", 0.5027, 0.25, 0.1773], ["Ge", 0.7472, 0.0, 0.1773], ["Si", 0.5027, 0.75, 0.1773], ["Ge", 0.7472, 0.5, 0.1773], ["Si", 0.1223, 0.125, 0.133], ["Ge", 0.3778, 0.375, 0.133], ["Si", 0.1223, 0.625, 0.133], ["Ge", 0.3778, 0.875, 0.133], ["Si", 0.6223, 0.125, 0.133], ["Ge", 0.8778, 0.375, 0.133], ["Si", 0.6223, 0.625, 0.133], ["Ge", 0.8778, 0.875, 0.133], ["Si", 0.0039, 0.9973, 0.0857], ["Ge", 0.2484, 0.2462, 0.0888], ["Si", 0.9995, 0.5005, 0.0863], ["Ge", 0.2438, 0.7517, 0.0861], ["Si", 0.5062, 0.9952, 0.0889], ["Ge", 0.7504, 0.2485, 0.0853], ["Si", 0.5058, 0.498, 0.0897], ["Ge", 0.7544, 0.7408, 0.0907], ["Si", 0.1098, 0.3601, 0.0439], ["Ge", 0.3846, 0.1225, 0.0458], ["Si", 0.1189, 0.8698, 0.0375], ["Ge", 0.3803, 0.6226, 0.045], ["Si", 0.6274, 0.3848, 0.0427], ["Ge", 0.876, 0.116, 0.0389], ["Si", 0.6213, 0.8546, 0.0487], ["Ge", 0.8702, 0.6215, 0.0402], ["Si", 0.0281, 0.2112, 0.9939], ["Ge", 0.2532, 0.0112, 0.9971], ["Si", 0.9663, 0.7659, 0.9935], ["Ge", 0.269, 0.4638, 0.0091], ["Si", 0.4816, 0.2754, 0.0049], ["Ge", 0.7422, 0.9661, 0.9998], ["Si", 0.5483, 0.6958, 0.0048], ["Ge", 0.7077, 0.5379, 0.9903], ["Sc", 0.6245, 0.9771, 0.839], ["N", 0.6745, 0.1001, 0.7938], ["O", 0.5231, 0.6558, 0.759], ["N", 0.5035, 0.7936, 0.8705], ["Sc", 0.2104, 0.2644, 0.5454], ["Sc", 0.3307, 0.4497, 0.6444], ["N", 0.62, 0.5617, 0.8432], ["O", 0.8094, 0.8148, 0.7095], ["Sc", 0.3667, 0.3197, 0.7279], ["N", 0.7324, 0.5286, 0.9321], ["Sc", 0.7632, 0.97, 0.7533], ["O", 0.9387, 0.2569, 0.7738], ["Sc", 0.057, 0.2962, 0.8929], ["O", 0.9403, 0.5922, 0.8521], ["O", 0.1495, 0.8887, 0.6448], ["O", 0.9337, 0.4847, 0.75], ["O", 0.618, 0.8775, 0.7775], ["O", 0.9149, 0.0146, 0.7924], ["O", 0.5093, 0.4264, 0.4923], ["N", 0.8931, 0.3988, 0.4726], ["Sc", 0.4762, 0.462, 0.5601], ["Sc", 0.8173, 0.9262, 0.906], ["Sc", 0.5438, 0.236, 0.8035], ["Sc", 0.9237, 0.4118, 0.8117], ["Sc", 0.5217, 0.2329, 0.5068], ["O", 0.3616, 0.8894, 0.594], ["O", 0.9705, 0.8835, 0.877], ["N", 0.3858, 0.8786, 0.4699], ["O", 0.4011, 0.4941, 0.7033], ["O", 0.2298, 0.1294, 0.5872], ["O", 0.5006, 0.0449, 0.8853], ["O", 0.3053, 0.7348, 0.7174], ["O", 0.4036, 0.5179, 0.9061], ["N", 0.8358, 0.4422, 0.5949], ["O", 0.948, 0.0337, 0.7029], ["Sc", 0.742, 0.0207, 0.4887], ["O", 0.095, 0.15, 0.8498], ["O", 0.2405, 0.9389, 0.8647], ["Sc", 0.0321, 0.1138, 0.751], ["N", 0.1085, 0.4129, 0.829], ["Sc", 0.1936, 0.951, 0.5893], ["N", 0.7235, 0.3549, 0.7976], ["N", 0.1746, 0.5369, 0.7446], ["N", 0.4714, 0.1831, 0.7434], ["O", 0.7515, 0.8338, 0.4905], ["O", 0.0466, 0.3205, 0.5569], ["Sc", 0.7038, 0.4109, 0.8685], ["O", 0.3359, 0.986, 0.9495], ["N", 0.7044, 0.5099, 0.7127], ["Sc", 0.6349, 0.7266, 0.8164], ["Sc", 0.8457, 0.6345, 0.725], ["Sc", 0.8224, 0.1661, 0.8222], ["O", 0.146, 0.4289, 0.6647], ["O", 0.5191, 0.0786, 0.6272], ["N", 0.3216, 0.3816, 0.5801], ["O", 0.3091, 0.2694, 0.4891], ["N", 0.6609, 0.9769, 0.9505], ["Sc", 0.612, 0.4922, 0.781], ["O", 0.9562, 0.6459, 0.6657], ["O", 0.9838, 0.9367, 0.4858], ["Sc", 0.0354, 0.7631, 0.5102], ["N", 0.7233, 0.0334, 0.5506], ["Sc", 0.5427, 0.7025, 0.6043], ["O", 0.8811, 0.1974, 0.6082], ["N", 0.0431, 0.5851, 0.4899], ["O", 0.9208, 0.752, 0.5577], ["Sc", 0.0778, 0.9686, 0.8369], ["N", 0.2764, 0.2916, 0.8861], ["Sc", 0.2105, 0.2629, 0.8169], ["Sc", 0.7983, 0.3509, 0.7277], ["Sc", 0.6724, 0.3946, 0.627], ["O", 0.3617, 0.1419, 0.8194], ["O", 0.5657, 0.0602, 0.4726], ["Sc", 0.8855, 0.6262, 0.6083], ["O", 0.1386, 0.1197, 0.9822], ["O", 0.6262, 0.6211, 0.4658], ["O", 0.9982, 0.6849, 0.9528], ["Sc", 0.1085, 0.5883, 0.8031], ["Sc", 0.5487, 0.5886, 0.6893], ["N", 0.201, 0.2368, 0.748], ["Sc", 0.7023, 0.8544, 0.6617], ["Sc", 0.905, 0.7596, 0.8321], ["N", 0.7218, 0.7263, 0.611], ["O", 0.5422, 0.2273, 0.9614], ["O", 0.5597, 0.8296, 0.5538], ["O", 0.8451, 0.9396, 0.6321], ["Sc", 0.143, 0.6259, 0.6879], ["O", 0.0524, 0.5565, 0.5831], ["O", 0.3981, 0.6354, 0.5525], ["Sc", 0.3201, 0.0959, 0.8801], ["Sc", 0.0833, 0.379, 0.725], ["Sc", 0.3838, 0.8047, 0.5327], ["O", 0.3843, 0.9656, 0.7048], ["O", 0.7285, 0.2199, 0.4935], ["Sc", 0.5464, 0.6256, 0.8997], ["Sc", 0.4056, 0.2085, 0.6037], ["Sc", 0.7673, 0.8424, 0.5626], ["O", 0.1857, 0.7923, 0.5481], ["O", 0.0745, 0.7811, 0.8075], ["Sc", 0.4783, 0.83, 0.7377], ["N", 0.5929, 0.2998, 0.5712], ["O", 0.0934, 0.4687, 0.9149], ["Sc", 0.215, 0.6177, 0.5758], ["Sc", 0.333, 0.0668, 0.7597], ["O", 0.4443, 0.4088, 0.7819], ["O", 0.8827, 0.3352, 0.8688], ["O", 0.7974, 0.6892, 0.7853], ["Sc", 0.2412, 0.4857, 0.8759], ["N", 0.2756, 0.625, 0.8253], ["Sc", 0.3375, 0.8347, 0.6611], ["N", 0.7641, 0.0717, 0.8754], ["O", 0.157, 0.9975, 0.7723], ["Sc", 0.9763, 0.868, 0.6747], ["O", 0.362, 0.8763, 0.7856], ["O", 0.6873, 0.0205, 0.6961], ["N", 0.5728, 0.2893, 0.8747], ["O", 0.128, 0.1207, 0.4632], ["O", 0.5115, 0.7356, 0.9567], ["N", 0.5303, 0.5182, 0.6233], ["O", 0.8726, 0.8728, 0.9771], ["Sc", 0.764, 0.2211, 0.5602], ["Sc", 0.8332, 0.1169, 0.6615], ["N", 0.3715, 0.3651, 0.9851], ["Sc", 0.5478, 0.1398, 0.6876], ["O", 0.7447, 0.8293, 0.8563], ["Sc", 0.9837, 0.3482, 0.6229], ["Sc", 0.9363, 0.5537, 0.9152], ["O", 0.4371, 0.1212, 0.544], ["Sc", 0.1867, 0.8241, 0.7585], ["Sc", 0.9605, 0.4631, 0.536], ["Sc", 0.3371, 0.7969, 0.8428], ["Sc", 0.3491, 0.5739, 0.7635], ["Sc", 0.4949, 0.9022, 0.9282], ["Sc", 0.5435, 0.0042, 0.5716], ["O", 0.977, 0.2633, 0.9504], ["O", 0.0615, 0.7719, 0.7193], ["O", 0.4024, 0.2793, 0.6629], ["N", 0.5226, 0.7713, 0.6681], ["O", 0.2671, 0.6381, 0.6355], ["O", 0.6952, 0.2578, 0.6756], ["Sc", 0.6357, 0.1465, 0.9131], ["O", 0.9397, 0.2954, 0.6859], ["Sc", 0.4346, 0.3432, 0.9163]]}, "structure_after_r2scan": {"lattice_angstrom": [[11.106, 0.0, 0.0], [0.0, 11.106, 0.0], [0.0, 0.0, 31.323]], "sites_fractional": [["Si", 0.0486, 0.0042, 0.4476], ["Ge", 0.2379, 0.2306, 0.4414], ["Si", 0.9883, 0.5003, 0.448], ["Ge", 0.291, 0.7757, 0.4331], ["Si", 0.4745, 0.9757, 0.4393], ["Ge", 0.7949, 0.294, 0.4461], ["Si", 0.5484, 0.5089, 0.4504], ["Ge", 0.7264, 0.7457, 0.4441], ["Si", 0.1169, 0.3786, 0.4029], ["Ge", 0.3792, 0.1234, 0.3964], ["Si", 0.1356, 0.8775, 0.3953], ["Ge", 0.3887, 0.5984, 0.4052], ["Si", 0.6403, 0.3801, 0.3995], ["Ge", 0.8894, 0.119, 0.4063], ["Si", 0.6147, 0.8712, 0.3962], ["Ge", 0.8804, 0.632, 0.402], ["Si", 0.0034, 0.2482, 0.357], ["Ge", 0.2517, 0.0055, 0.3508], ["Si", 0.0039, 0.7515, 0.3551], ["Ge", 0.2464, 0.4955, 0.3568], ["Si", 0.5093, 0.2541, 0.3558], ["Ge", 0.7498, 0.002, 0.3569], ["Si", 0.4933, 0.7427, 0.3558], ["Ge", 0.7539, 0.5097, 0.3541], ["Si", 0.1223, 0.125, 0.3103], ["Ge", 0.3778, 0.375, 0.3103], ["Si", 0.1223, 0.625, 0.3103], ["Ge", 0.3778, 0.875, 0.3103], ["Si", 0.6223, 0.125, 0.3103], ["Ge", 0.8778, 0.375, 0.3103], ["Si", 0.6223, 0.625, 0.3103], ["Ge", 0.8778, 0.875, 0.3103], ["Si", 0.0027, 0.0, 0.2659], ["Ge", 0.2472, 0.25, 0.2659], ["Si", 0.0027, 0.5, 0.2659], ["Ge", 0.2472, 0.75, 0.2659], ["Si", 0.5027, 0.0, 0.2659], ["Ge", 0.7472, 0.25, 0.2659], ["Si", 0.5027, 0.5, 0.2659], ["Ge", 0.7472, 0.75, 0.2659], ["Si", 0.1223, 0.375, 0.2216], ["Ge", 0.3778, 0.125, 0.2216], ["Si", 0.1223, 0.875, 0.2216], ["Ge", 0.3778, 0.625, 0.2216], ["Si", 0.6223, 0.375, 0.2216], ["Ge", 0.8778, 0.125, 0.2216], ["Si", 0.6223, 0.875, 0.2216], ["Ge", 0.8778, 0.625, 0.2216], ["Si", 0.0027, 0.25, 0.1773], ["Ge", 0.2472, 0.0, 0.1773], ["Si", 0.0027, 0.75, 0.1773], ["Ge", 0.2472, 0.5, 0.1773], ["Si", 0.5027, 0.25, 0.1773], ["Ge", 0.7472, 0.0, 0.1773], ["Si", 0.5027, 0.75, 0.1773], ["Ge", 0.7472, 0.5, 0.1773], ["Si", 0.1223, 0.125, 0.133], ["Ge", 0.3778, 0.375, 0.133], ["Si", 0.1223, 0.625, 0.133], ["Ge", 0.3778, 0.875, 0.133], ["Si", 0.6223, 0.125, 0.133], ["Ge", 0.8778, 0.375, 0.133], ["Si", 0.6223, 0.625, 0.133], ["Ge", 0.8778, 0.875, 0.133], ["Si", 0.0012, 0.9988, 0.0857], ["Ge", 0.2478, 0.2481, 0.089], ["Si", 0.9972, 0.5021, 0.0862], ["Ge", 0.2429, 0.754, 0.0867], ["Si", 0.5038, 0.9967, 0.0887], ["Ge", 0.7495, 0.2505, 0.0854], ["Si", 0.5046, 0.4978, 0.0888], ["Ge", 0.7518, 0.7438, 0.0898], ["Si", 0.106, 0.3609, 0.0438], ["Ge", 0.3837, 0.1253, 0.0455], ["Si", 0.1166, 0.8724, 0.038], ["Ge", 0.3829, 0.6306, 0.0452], ["Si", 0.6268, 0.3827, 0.0414], ["Ge", 0.873, 0.1183, 0.0384], ["Si", 0.6202, 0.8598, 0.0466], ["Ge", 0.8703, 0.6252, 0.0391], ["Si", 0.0262, 0.2124, 0.9936], ["Ge", 0.2481, 0.0134, 0.9992], ["Si", 0.9649, 0.7734, 0.9932], ["Ge", 0.2798, 0.4573, 0.0183], ["Si", 0.4796, 0.2758, 0.0037], ["Ge", 0.7418, 0.9707, 0.9971], ["Si", 0.5509, 0.6976, 0.0033], ["Ge", 0.7076, 0.538, 0.9908], ["Sc", 0.5783, 0.9589, 0.8375], ["N", 0.6644, 0.1146, 0.8214], ["O", 0.5254, 0.6609, 0.7591], ["N", 0.4944, 0.8002, 0.8689], ["Sc", 0.2188, 0.2764, 0.5481], ["Sc", 0.3368, 0.4535, 0.6458], ["N", 0.6296, 0.5663, 0.8402], ["O", 0.8293, 0.8218, 0.7019], ["Sc", 0.3724, 0.3219, 0.7285], ["N", 0.7348, 0.5304, 0.9316], ["Sc", 0.7825, 0.9291, 0.7528], ["O", 0.9423, 0.272, 0.7713], ["Sc", 0.0536, 0.3009, 0.8934], ["O", 0.9299, 0.5967, 0.8516], ["O", 0.1613, 0.9005, 0.6358], ["O", 0.9358, 0.5052, 0.7547], ["O", 0.6122, 0.8899, 0.7765], ["O", 0.9075, 0.0297, 0.7852], ["O", 0.5144, 0.4288, 0.4923], ["N", 0.8947, 0.3982, 0.4732], ["Sc", 0.4911, 0.4653, 0.5608], ["Sc", 0.8003, 0.9453, 0.8979], ["Sc", 0.5282, 0.2481, 0.8101], ["Sc", 0.9241, 0.4266, 0.8136], ["Sc", 0.5124, 0.2334, 0.5047], ["O", 0.3805, 0.8968, 0.5918], ["O", 0.9574, 0.9047, 0.8725], ["N", 0.3915, 0.8672, 0.4655], ["O", 0.4066, 0.4981, 0.7047], ["O", 0.2407, 0.1386, 0.5869], ["O", 0.4786, 0.0467, 0.8869], ["O", 0.3127, 0.7444, 0.7167], ["O", 0.3982, 0.5271, 0.9043], ["N", 0.8477, 0.4641, 0.5934], ["O", 0.9755, 0.0557, 0.6932], ["Sc", 0.7254, 0.0271, 0.486], ["O", 0.0871, 0.1569, 0.8475], ["O", 0.2277, 0.9443, 0.8635], ["Sc", 0.0369, 0.1286, 0.7464], ["N", 0.1053, 0.4227, 0.8277], ["Sc", 0.2151, 0.96, 0.5819], ["N", 0.7171, 0.3469, 0.7945], ["N", 0.1727, 0.5564, 0.7426], ["N", 0.4774, 0.1844, 0.7473], ["O", 0.7608, 0.8436, 0.4882], ["O", 0.0564, 0.3354, 0.5616], ["Sc", 0.7043, 0.418, 0.8714], ["O", 0.3282, 0.9812, 0.9512], ["N", 0.7093, 0.5221, 0.7156], ["Sc", 0.6397, 0.7269, 0.8115], ["Sc", 0.8551, 0.6422, 0.7216], ["Sc", 0.8308, 0.1854, 0.8173], ["O", 0.1535, 0.4384, 0.6641], ["O", 0.5352, 0.0842, 0.6296], ["N", 0.3297, 0.3964, 0.5806], ["O", 0.3151, 0.2666, 0.4897], ["N", 0.6638, 0.99, 0.9462], ["Sc", 0.6061, 0.4887, 0.7802], ["O", 0.9637, 0.6275, 0.6665], ["O", 0.0191, 0.9193, 0.4877], ["Sc", 0.0478, 0.7539, 0.5175], ["N", 0.7202, 0.0428, 0.5482], ["Sc", 0.5559, 0.7071, 0.6041], ["O", 0.8637, 0.2234, 0.6094], ["N", 0.0443, 0.5882, 0.4871], ["O", 0.9349, 0.7847, 0.564], ["Sc", 0.074, 0.9789, 0.8325], ["N", 0.2642, 0.2996, 0.8862], ["Sc", 0.2062, 0.2725, 0.8163], ["Sc", 0.7984, 0.36, 0.7286], ["Sc", 0.6854, 0.3977, 0.6263], ["O", 0.3542, 0.1484, 0.8211], ["O", 0.5497, 0.0621, 0.4725], ["Sc", 0.8959, 0.6421, 0.6078], ["O", 0.1374, 0.1223, 0.9815], ["O", 0.6283, 0.6258, 0.465], ["O", 0.0022, 0.6987, 0.9513], ["Sc", 0.1036, 0.5986, 0.801], ["Sc", 0.5542, 0.595, 0.6895], ["N", 0.2021, 0.2484, 0.7472], ["Sc", 0.7065, 0.8712, 0.6602], ["Sc", 0.9025, 0.767, 0.8339], ["N", 0.7324, 0.7414, 0.6116], ["O", 0.5316, 0.2266, 0.9588], ["O", 0.5736, 0.8334, 0.5519], ["O", 0.8389, 0.9651, 0.6292], ["Sc", 0.1476, 0.6342, 0.6837], ["O", 0.0619, 0.5925, 0.5737], ["O", 0.4186, 0.6381, 0.5523], ["Sc", 0.3018, 0.1009, 0.8818], ["Sc", 0.0847, 0.394, 0.7254], ["Sc", 0.4048, 0.8019, 0.5302], ["O", 0.3877, 0.9743, 0.7041], ["O", 0.7147, 0.2243, 0.4909], ["Sc", 0.5415, 0.6338, 0.8968], ["Sc", 0.4228, 0.2166, 0.6051], ["Sc", 0.7766, 0.8606, 0.5631], ["O", 0.2154, 0.7891, 0.543], ["O", 0.0662, 0.7902, 0.804], ["Sc", 0.4749, 0.8352, 0.7362], ["N", 0.5963, 0.3059, 0.5731], ["O", 0.0817, 0.4741, 0.9139], ["Sc", 0.2373, 0.6151, 0.5743], ["Sc", 0.3325, 0.0704, 0.7605], ["O", 0.436, 0.4134, 0.7842], ["O", 0.876, 0.3239, 0.865], ["O", 0.8065, 0.7419, 0.7795], ["Sc", 0.2324, 0.4948, 0.8759], ["N", 0.2703, 0.6325, 0.824], ["Sc", 0.3445, 0.8443, 0.6587], ["N", 0.7237, 0.0684, 0.8597], ["O", 0.1538, 0.0052, 0.7695], ["Sc", 0.9912, 0.897, 0.6653], ["O", 0.3608, 0.8869, 0.7861], ["O", 0.7015, 0.0252, 0.7029], ["N", 0.564, 0.306, 0.8761], ["O", 0.1358, 0.1156, 0.4625], ["O", 0.516, 0.7378, 0.9547], ["N", 0.5448, 0.5238, 0.6245], ["O", 0.8679, 0.8759, 0.9759], ["Sc", 0.7582, 0.2226, 0.5574], ["Sc", 0.8332, 0.133, 0.6622], ["N", 0.3704, 0.3696, 0.985], ["Sc", 0.5561, 0.1403, 0.6914], ["O", 0.7344, 0.8262, 0.8567], ["Sc", 0.9837, 0.3616, 0.6243], ["Sc", 0.9322, 0.5675, 0.9171], ["O", 0.4439, 0.1255, 0.5463], ["Sc", 0.1836, 0.8301, 0.7551], ["Sc", 0.9662, 0.4699, 0.5361], ["Sc", 0.3254, 0.8025, 0.8423], ["Sc", 0.3478, 0.5821, 0.7632], ["Sc", 0.4875, 0.9074, 0.9304], ["Sc", 0.5465, 0.0052, 0.5737], ["O", 0.9724, 0.2594, 0.9495], ["O", 0.0753, 0.7955, 0.7086], ["O", 0.4097, 0.2831, 0.6645], ["N", 0.5293, 0.7802, 0.6678], ["O", 0.2783, 0.6452, 0.6344], ["O", 0.6973, 0.2657, 0.6792], ["Sc", 0.6149, 0.1512, 0.9077], ["O", 0.9413, 0.313, 0.6867], ["Sc", 0.4228, 0.3531, 0.9178]]}, "definitions": "The barrier for holes is the channel's valence edge less the insulator's, and that for electrons is the insulator's conduction edge less the channel's. By our own rule, the glass's valence edge passes over one filled level for every 20 anions, which in oxides usually puts it 0.2 to 0.7 eV under the highest, and with nitrogen can put it further. Its conduction edge passes over up to as many empty levels that are spread over fewer than ten atoms.", "run_times": ["r²SCAN and HSE06 on the channel's crystal in our DFT code (8 atoms): 40 s on 16 vCPUs (AMD EPYC).", "melt, quench and vibrations of the glass with PET-MAD, 6 runs (106 atoms): 2,208 to 2,354 s each on 4 vCPUs (AMD EPYC).", "r²SCAN relaxation of the glass in our DFT code, 6 runs (106 atoms): 88 to 335 s each on 16 vCPUs (AMD EPYC, Intel Xeon).", "levels of the glass in our DFT code, once with HSE06 and twice with dielectric-dependent PBE0, 6 runs (106 atoms): 229 to 548 s each on 16 vCPUs (AMD EPYC, Intel Xeon).", "melt and quench of the insulator on the channel with PET-MAD, 10 runs (231 atoms): 506 to 1,883 s each on 16 vCPUs (AMD EPYC, Intel Xeon).", "r²SCAN relaxation of the stack in our DFT code, 10 runs (231 atoms): 159 to 809 s each on 16 vCPUs (AMD EPYC, Intel Xeon)."]}